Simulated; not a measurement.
{"formula": "Ba3CoO4", "space_group": "C2/c", "property": "magnetic ground state among collinear orders", "method": {"name": "r²SCAN+U (U = 2.3 eV on Co)", "program": "dft", "known_error": "On oxides and halides with a U in our tests, it told rightly whether a magnet has a net moment or is an antiferromagnet in 158 of 184, missed measured ordered moments by 0.3 μB on average, and gave an order to 10 of 11 that really have none. Its competing phases and elements may have used one too. Put on one zero, their energies agreed within 0.13 meV per atom in nine of ten, but about one magnetic run in fifty ended in another state."}, "notes": ["The moments are spins alone, and a site's is that within a sphere whose radius is about 0.4 of its atom's shortest bond.", "A label such as O2 counts that element's sites, in the structure's order.", "In our tests on oxides, the gap in r²SCAN with a U missed measured ones by 0.5 eV on average, and was about as often too wide as too narrow.", "With a U, an order of the d orbitals can distort a crystal far more than it really does."], "caution": "Some of these results are doubtful; see the notes after them.", "structure": {"cell": {"a": 11.942, "b": 7.858, "c": 7.214, "beta": 118.21}, "sites": [["Ba", "4e", 0, 0.6681, 0.25], ["Ba", "8f", 0.2055, 0.0378, 0.6635], ["Co", "4e", 0, 0.2578, 0.25], ["O", "4c", 0.25, 0.25, 0], ["O", "4e", 0, 0.0153, 0.25], ["O", "8f", 0.1181, 0.3615, 0.4889]], "relaxed_in": "r²SCAN+U (U = 2.3 eV on Co)", "starting_structure": "a guess, made by putting other elements into another crystal's structure, and relaxing or resizing it with learned potentials"}, "values": {"magnetic_order": "ferromagnetic", "kind_of_order_is_decided_in_this_method": false, "net_moment_μB_per_formula_unit": 3.0, "magnetisation_T": 0.23, "site_moments_μB": {"Co": 2.32, "O2": 0.09, "O3": 0.15}, "list_of_orders": [{"order": "parallel spins", "energy_meV_per_magnetic_atom": 0}, {"order": "spins opposed in half of the Co–Co pairs at 5.24 Å and half at 5.32 Å", "energy_meV_per_magnetic_atom": 0.2}, {"order": "spins opposed in none of the Co–Co pairs at 5.24 Å and half at 5.32 Å", "energy_meV_per_magnetic_atom": 0.5}, {"order": "spins opposed in none of the Co–Co pairs at 5.24 Å and all at 5.32 Å", "energy_meV_per_magnetic_atom": 0.5}, {"order": "spins opposed in all of the Co–Co pairs at 5.24 Å and all at 5.32 Å", "energy_meV_per_magnetic_atom": 1.0}]}, "ground_state": {"method": "r²SCAN+U", "program": "dft", "energy_above_hull_meV_per_atom": 17}, "notes_on_the_results": {"notes": ["By their coarse meshes of k-points, the list's energies can be several meV off.", "The crystal's relaxation began in space group R-3c with 16 atoms in the primitive cell, and didn't keep that symmetry.", "The magnetic order is undecided, since the lowest states are too close to rank with confidence. One of them has opposed spins and no net moment, and the values are for another.", "This is the lowest state found from 12 collinear starts. The list's distances and energies, per Co, are from rougher runs with fewer k-points, on the structure relaxed from parallel spins. With the full k-points, and relaxed only where that promised a gain, the best other state of short period lies 0.5 meV per Co higher. An order that turns over less often, as with two layers up and two down, lies closer to parallel spins, at +0.2 meV per Co with the full k-points, but isn't counted as the best other state. The gap depends on the order: in r²SCAN+U and on the same k-points, another state, with opposed spins and no net moment, has a gap that is 0.09 eV wider. The list leaves out further states, from +0.7 up.", "The electrons with a U may settle in several states, and this is the lowest that a search found in this cell. The orbitals with a U have less symmetry than the starting structure, and the atoms were free to follow. A run that starts from free atoms' orbitals, with high parallel spins, ends instead in a metal. That lies 97 meV per atom above the lowest state that a search of the orbitals finds, with both on a starting guess that a learned potential had relaxed and DFT hadn't."]}}